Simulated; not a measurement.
{"material": "amorphous SiO₂/largely crystalline HfO₂ with an oxide layer of 75% Li and 25% Eu", "family": "dipole layers between amorphous silica and largely crystalline hafnia", "design": {"dopant": "Li", "codopant": "Eu", "share": 25}, "added_cations_1e14_per_cm2": {"Eu": 1.81, "Li": 5.44}, "method": "Learned potentials made this structure. NEP89 quenched the two films, and PET-MAD relaxed them, and then, with every mass set to 25 u, melted the middle of the stack at 5000 K, held it at 3200 K for 4.5 ps, cooled it to 1400 K in 9 ps and then to 100 K, and relaxed it. r²SCAN in VASP at 420 eV (PAW, Γ point, dipole correction) then relaxed it for up to 12 steps, towards 0.12 eV/Å. Atoms tagged 0 stayed where the potentials put them, and those tagged 2 moved as one body. A threshold shift is the vacuum step of a blank, which is the same stack with a layer of HfO₂, less this stack's. The learned potential is poor for open 4f shells, so it melted Y in place of Eu, and only the DFT relaxation tells the two apart. There Eu is trivalent, with its 4f electrons held in the core, so their levels are left out of the gap. Our DFT code has no PAW file of Eu, Gd or Yb with 4f in the core, so VASP calculated these cells. The undoped ones are our DFT code's.", "check_against_measurements": "This method missed its check: for six elements, differences between mean shifts were 0.32 V off, where 0.25 was allowed and predicting no change gives 0.44. That supports a large change's direction, and not its size. The other quantities are unchecked. No measured shift was compared for Eu. No measured shift was compared for Li.", "limits": "There is no silicon channel, gate metal or fixed charge, and the layer was put at the interface by hand. The potentials have no explicit long-range electrostatics. PET-MAD's energies favour large dipoles more than r²SCAN's do, so it probably exaggerates differences between layers. The slab's free faces can set its gap. The melt's height is fixed by an assumed volume for each oxide, which the added thickness mostly repeats.", "note": "This is one small glass. Its step scatters from glass to glass by 0.6 to 1.2 V, depending on the layer, so only the mean of many is a prediction. A state's shares are of its weight inside VASP's PAW spheres, and another division would give other shares.", "zero_of_the_shifts": "The blank only adds HfO₂ to HfO₂, which should shift nothing, yet its vacuum step lies 0.26 ± 0.05 V from that of the stack with no layer, for an unknown cause. So the zero of these shifts is unsure by about that much, and those from the blank were mostly more negative than the measured ones.", "threshold_shift_of_all_cells_V": {"mean": -0.708, "standard_error": 0.075, "cells": 128, "mean_from_the_stack_with_no_layer": -0.443}, "r2SCAN": {"vacuum_step_hafnia_less_silica_eV": 0.5, "slab_gap_eV": 3.721, "highest_filled_state_shares": {"Si": 0.0, "O": 0.94, "Hf": 0.06, "Eu": 0.0, "Li": 0.0}, "lowest_empty_state_shares": {"Si": 0.25, "O": 0.51, "Hf": 0.07, "Eu": 0.16, "Li": 0.02}, "threshold_shift_V": -2.043, "largest_force_left_eV_per_angstrom": 0.096, "dopants": {"Eu": {"effective_coordination_number": 4.76, "oxygen_bond_angstrom": 2.273, "share_of_its_oxygens_on_Si": 0.5, "share_of_its_oxygens_on_Hf": 0.8}, "Li": {"effective_coordination_number": 3.19, "oxygen_bond_angstrom": 1.99, "share_of_its_oxygens_on_Si": 0.47, "share_of_its_oxygens_on_Hf": 0.53}}, "Si_O_Si_bridges": 43, "oxygens_on_one_Si": 10, "O_O_bonds": 0}, "structure_from_the_learned_potentials": {"cell_angstrom": [10.5, 10.5, 28.0], "elements": "Si O Si Si Si O O O O Si O O Si O O O O O Si O O Si O O Si Si O Si O Si O O O O Si O O Si O Si O O O Si Si O Si Si Si O Si O O O Si O O O O O O O O Si O O O O O Si O O Hf O Hf O O O O O O Hf O O O Hf Hf O Hf O O Hf Hf Hf O O Hf O Hf O O Hf Hf Hf O Hf O O O Hf O O Hf Hf Hf O O O O O O Hf O O Hf O O O O O O O O O O Hf O O Hf Hf O O O O Eu Li O O Li O O Li O Li Li Eu O Li", "tags": "00001001110001000001110011011001110110111000011011000011100110111100100022121212221221212222211121112112212222112212212112211122222111111211111111111111111111", "positions_angstrom": [[8.664, 9.329, 6.344], [10.185, 8.838, 6.283], [7.684, 6.596, 6.197], [7.259, 2.282, 8.623], [6.716, 5.382, 13.816], [2.057, 10.131, 6.265], [5.978, 1.662, 7.829], [2.355, 5.546, 10.979], [6.328, 8.335, 11.98], [2.709, 2.301, 9.287], [9.453, 3.037, 5.35], [3.985, 9.291, 7.74], [4.941, 5.082, 6.37], [9.922, 9.922, 9.818], [10.035, 4.465, 7.599], [1.264, 8.725, 8.329], [8.048, 9.364, 7.864], [1.68, 3.224, 8.396], [7.469, 8.053, 8.664], [4.368, 8.729, 14.535], [3.583, 7.363, 9.645], [4.114, 7.257, 13.927], [6.226, 5.941, 5.854], [8.746, 0.332, 5.734], [5.152, 4.351, 9.323], [3.732, 6.377, 10.924], [8.416, 2.32, 7.508], [8.575, 0.101, 10.372], [4.082, 3.159, 9.49], [5.539, 1.998, 6.284], [4.389, 0.881, 6.013], [0.558, 7.552, 10.55], [7.243, 9.679, 10.048], [8.029, 1.568, 9.855], [3.386, 0.126, 7.054], [2.082, 1.851, 10.704], [0.137, 5.073, 9.915], [2.026, 5.938, 6.218], [7.835, 5.443, 15.009], [5.995, 9.703, 11.165], [6.692, 3.707, 9.258], [6.88, 1.986, 5.361], [7.811, 8.13, 5.596], [4.512, 8.522, 9.042], [0.859, 4.606, 8.513], [8.511, 0.293, 11.946], [1.882, 0.585, 11.789], [1.22, 8.806, 6.707], [0.802, 6.045, 11.126], [4.976, 5.357, 10.589], [9.922, 4.499, 5.97], [8.8, 5.603, 5.575], [1.813, 5.718, 7.819], [5.887, 7.891, 8.523], [7.705, 7.452, 11.791], [0.252, 5.83, 12.589], [5.818, 0.497, 12.045], [4.932, 5.23, 7.974], [3.539, 5.602, 5.752], [1.911, 9.795, 10.73], [0.473, 0.477, 12.562], [0.9, 5.006, 5.454], [4.703, 9.582, 10.231], [0.81, 8.998, 9.869], [7.975, 7.283, 10.134], [8.906, 8.177, 12.548], [4.967, 3.49, 6.06], [1.839, 7.519, 5.965], [8.091, 9.456, 15.044], [8.409, 1.913, 5.937], [7.998, 6.759, 7.812], [3.024, 1.074, 8.298], [6.27, 5.334, 21.124], [7.382, 3.584, 20.833], [5.046, 0.152, 18.344], [10.103, 0.082, 20.636], [8.872, 1.314, 14.312], [7.712, 1.835, 22.647], [1.176, 4.912, 16.207], [4.903, 1.832, 22.599], [10.102, 3.577, 20.632], [3.606, 0.081, 22.222], [2.926, 0.66, 13.003], [2.134, 0.081, 20.83], [7.383, 0.086, 20.834], [9.565, 9.848, 13.556], [1.018, 1.831, 21.113], [3.798, 6.871, 17.245], [1.02, 8.832, 21.115], [2.462, 8.832, 22.645], [2.461, 1.834, 22.639], [8.858, 3.582, 22.22], [1.02, 5.33, 21.114], [0.695, 3.948, 17.972], [9.451, 0.076, 17.129], [6.104, 5.131, 18.931], [6.271, 8.836, 21.122], [6.849, 6.951, 17.107], [10.345, 7.311, 18.54], [8.683, 8.306, 18.789], [4.854, 0.084, 20.64], [5.307, 6.988, 18.449], [3.187, 5.125, 16.154], [8.857, 0.084, 22.222], [7.714, 5.333, 22.65], [5.284, 2.779, 15.432], [10.156, 1.832, 22.592], [4.904, 5.333, 22.598], [2.132, 7.082, 20.832], [6.268, 1.835, 21.123], [5.371, 6.222, 14.241], [6.571, 10.192, 16.964], [3.606, 7.081, 22.224], [3.604, 3.582, 22.223], [1.12, 0.222, 17.655], [10.101, 7.08, 20.632], [4.904, 8.831, 22.595], [3.243, 10.101, 17.793], [2.461, 5.331, 22.644], [9.759, 7.376, 16.573], [7.274, 2.875, 16.415], [8.86, 7.082, 22.223], [7.714, 8.838, 22.649], [4.582, 1.913, 17.087], [4.805, 3.464, 18.489], [2.958, 4.08, 17.979], [4.853, 7.082, 20.639], [10.156, 5.33, 22.589], [4.853, 3.582, 20.64], [2.133, 3.583, 20.827], [10.156, 8.827, 22.591], [7.364, 5.985, 12.437], [0.973, 8.861, 18.795], [5.784, 8.82, 18.978], [5.937, 1.862, 19.081], [8.114, 8.587, 16.974], [0.984, 1.994, 18.607], [7.382, 7.085, 20.839], [8.018, 0.958, 16.061], [7.51, 4.882, 16.901], [2.782, 6.571, 14.659], [6.327, 3.789, 13.681], [5.292, 4.496, 16.669], [9.259, 4.504, 17.662], [0.38, 6.645, 14.609], [2.275, 1.925, 14.654], [3.887, 7.181, 12.308], [0.528, 8.72, 14.289], [1.861, 10.073, 14.312], [1.523, 0.652, 15.851], [6.085, 1.11, 14.637], [6.065, 9.586, 15.048], [0.902, 5.568, 19.016], [3.431, 8.649, 16.424], [4.537, 0.048, 13.43], [7.266, 1.846, 12.924], [3.484, 3.501, 14.971], [8.744, 5.607, 9.251]]}, "structure_after_r2SCAN": {"cell_angstrom": [10.5, 10.5, 28.0], "elements": "Si O Si Si Si O O O O Si O O Si O O O O O Si O O Si O O Si Si O Si O Si O O O O Si O O Si O Si O O O Si Si O Si Si Si O Si O O O Si O O O O O O O O Si O O O O O Si O O Hf O Hf O O O O O O Hf O O O Hf Hf O Hf O O Hf Hf Hf O O Hf O Hf O O Hf Hf Hf O Hf O O O Hf O O Hf Hf Hf O O O O O O Hf O O Hf O O O O O O O O O O Hf O O Hf Hf O O O O Eu Li O O Li O O Li O Li Li Eu O Li", "tags": "00001001110001000001110011011001110110111000011011000011100110111100100022121212221221212222211121112112212222112212212112211122222111111211111111111111111111", "positions_angstrom": [[8.664, 9.329, 6.344], [10.185, 8.838, 6.283], [7.684, 6.596, 6.197], [7.259, 2.282, 8.623], [6.821, 5.503, 13.734], [2.057, 10.131, 6.265], [5.978, 1.662, 7.829], [2.389, 5.558, 10.988], [6.458, 8.473, 12.002], [2.736, 2.32, 9.264], [9.453, 3.037, 5.35], [3.985, 9.291, 7.74], [4.941, 5.082, 6.37], [9.941, 9.912, 9.78], [10.035, 4.465, 7.599], [1.264, 8.725, 8.329], [8.048, 9.364, 7.864], [1.68, 3.224, 8.396], [7.469, 8.053, 8.664], [4.488, 8.878, 14.41], [3.582, 7.341, 9.594], [4.234, 7.392, 13.837], [6.226, 5.941, 5.854], [8.746, 0.332, 5.734], [5.17, 4.361, 9.32], [3.761, 6.394, 10.902], [8.416, 2.32, 7.508], [8.598, 0.096, 10.334], [4.112, 3.162, 9.444], [5.539, 1.998, 6.284], [4.389, 0.881, 6.013], [0.614, 7.558, 10.55], [7.235, 9.734, 9.974], [8.069, 1.591, 9.85], [3.386, 0.126, 7.054], [2.12, 1.9, 10.676], [0.152, 5.088, 9.903], [2.026, 5.938, 6.218], [7.974, 5.573, 14.883], [6.032, 9.783, 11.133], [6.707, 3.713, 9.244], [6.88, 1.986, 5.361], [7.811, 8.13, 5.596], [4.512, 8.522, 9.042], [0.859, 4.606, 8.513], [8.539, 0.222, 11.908], [1.922, 0.635, 11.742], [1.22, 8.806, 6.707], [0.831, 6.042, 11.115], [5.001, 5.36, 10.584], [9.922, 4.499, 5.97], [8.8, 5.603, 5.575], [1.813, 5.718, 7.819], [5.887, 7.891, 8.523], [7.807, 7.553, 11.782], [0.23, 5.784, 12.539], [5.858, 0.648, 11.896], [4.932, 5.23, 7.974], [3.539, 5.602, 5.752], [1.94, 9.831, 10.695], [0.493, 0.596, 12.454], [0.9, 5.006, 5.454], [4.714, 9.548, 10.252], [0.835, 9.008, 9.871], [8.048, 7.374, 10.117], [9.04, 8.197, 12.555], [4.967, 3.49, 6.06], [1.839, 7.519, 5.965], [8.245, 9.595, 14.969], [8.409, 1.913, 5.937], [7.998, 6.759, 7.812], [3.024, 1.074, 8.298], [6.512, 5.479, 20.892], [7.623, 3.729, 20.601], [5.228, 0.304, 18.183], [10.345, 0.226, 20.404], [9.016, 1.434, 14.189], [7.954, 1.98, 22.415], [1.342, 5.01, 16.071], [5.145, 1.976, 22.367], [10.344, 3.722, 20.399], [3.847, 0.226, 21.99], [2.982, 0.705, 12.935], [2.375, 0.225, 20.598], [7.625, 0.231, 20.602], [9.682, 9.933, 13.512], [1.26, 1.976, 20.88], [3.97, 6.98, 17.085], [1.262, 8.976, 20.883], [2.703, 8.977, 22.413], [2.702, 1.979, 22.406], [9.099, 3.726, 21.988], [1.262, 5.475, 20.882], [0.876, 4.072, 17.839], [9.629, 0.292, 17.003], [6.317, 5.267, 18.711], [6.512, 8.98, 20.89], [7.018, 7.08, 16.954], [10.513, 7.451, 18.348], [8.897, 8.504, 18.663], [5.096, 0.229, 20.407], [5.475, 7.124, 18.273], [3.349, 5.232, 16.006], [9.099, 0.228, 21.99], [7.956, 5.477, 22.417], [5.422, 2.896, 15.285], [10.397, 1.977, 22.36], [5.146, 5.478, 22.366], [2.374, 7.226, 20.599], [6.509, 1.979, 20.891], [5.5, 6.376, 14.152], [6.732, 10.38, 16.805], [3.848, 7.225, 21.991], [3.845, 3.726, 21.99], [1.292, 0.361, 17.545], [10.342, 7.225, 20.4], [5.146, 8.976, 22.363], [3.428, 10.243, 17.672], [2.702, 5.476, 22.412], [9.827, 7.527, 16.44], [7.426, 3.02, 16.258], [9.102, 7.227, 21.991], [7.956, 8.983, 22.417], [4.732, 2.038, 16.936], [4.985, 3.598, 18.304], [3.138, 4.198, 17.816], [5.094, 7.227, 20.407], [10.397, 5.474, 22.356], [5.094, 3.726, 20.408], [2.374, 3.728, 20.595], [10.398, 8.972, 22.359], [7.432, 6.062, 12.321], [1.181, 8.971, 18.57], [6.034, 8.954, 18.737], [6.149, 2.014, 18.866], [8.196, 8.749, 16.913], [1.206, 2.13, 18.486], [7.624, 7.23, 20.607], [8.187, 1.114, 15.947], [7.67, 5.008, 16.783], [2.911, 6.701, 14.555], [6.415, 3.929, 13.588], [5.443, 4.61, 16.489], [9.441, 4.644, 17.479], [0.428, 6.713, 14.55], [2.39, 2.065, 14.506], [3.981, 7.274, 12.218], [0.675, 8.84, 14.191], [2.028, 10.142, 14.286], [1.685, 0.785, 15.748], [6.218, 1.238, 14.475], [6.232, 9.746, 14.905], [1.103, 5.724, 18.803], [3.57, 8.771, 16.336], [4.648, 0.212, 13.362], [7.417, 1.999, 12.759], [3.636, 3.621, 14.811], [8.782, 5.666, 9.294]]}, "run_times": ["melt and quench of 2 cells with the learned potential PET-MAD, 64 runs (158 atoms): 2,385 to 8,023 s each on 4 vCPUs (AMD EPYC, Intel Xeon).", "r²SCAN relaxation in VASP, 128 runs (158 atoms): 841 to 3,343 s each on 16 vCPUs (AMD EPYC, Intel Xeon).", "HSE06 single point in VASP, 4 runs (158 atoms): 1,158 to 1,667 s each on 16 vCPUs (AMD EPYC, Intel Xeon)."]}